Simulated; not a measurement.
{"formula": "BiMgMn2O6", "space_group": "R3", "property": "relaxed structure and formation energy", "method": {"name": "r²SCAN+U (U = 1.7 eV on Mn)", "program": "dft", "known_error": "On oxides and halides with a U in our tests, it missed measured formation enthalpies by 0.03 eV per atom and volumes by 1% on average. Its competing phases and elements may have used any of our builds. Put on one zero, their energies agreed within 0.13 meV per atom in nine of ten, but about one magnetic run in fifty ended in another state."}, "notes": ["A learned potential took the relaxation's first steps, and DFT finished it. No distortion of lower symmetry was looked for, except any that an order of spins or orbitals brings, so the crystal may be unstable against one.", "The values with spin–orbit coupling rest on a further run, with no atom moved and the spins started along c. All the others leave it out. In our tests on four compounds of Pb, formation energies lay 0.12 eV per atom below measured enthalpies on average without the coupling, and 0.03 below with it.", "The hull is built from a list of measured and predicted phases of these elements, in the same method. Most of those were relaxed by a learned potential and then loosely by DFT, which in a few left the potential's cell as it was.", "The energies of the metals with a U, and of O₂, F₂ and Cl₂, each have a shift that is fitted to measured formation enthalpies.", "The states at the Fermi level are averaged over about 0.1 eV.", "A label such as Mn1 counts that element's sites, in the structure's order.", "The formation energy is relative to rhombohedral Bi, hcp Mg, Mn's fitted energy and O₂'s fitted energy.", "Our list of phases has no other structure of this formula, so none was compared.", "r²SCAN+U can choose the wrong magnetic order, or give one to a crystal that really has none."], "caution": "Some of these results are doubtful; see the notes after them.", "structure": {"cell": {"a": 5.3, "c": 13.452}, "sites": [["Bi", "3a", 0, 0, 0], ["Mg", "3a", 0, 0, 0.4816], ["Mn", "3a", 0, 0, 0.2702], ["Mn", "3a", 0, 0, 0.7737], ["O", "9b", 0.0145, 0.4352, 0.0328], ["O", "9b", 0.0143, 0.6212, 0.5308]], "relaxed_in": "r²SCAN+U (U = 1.7 eV on Mn)", "before_relaxation": {"source": "a calculated one from the Alexandria database", "space_group": "R3", "cell": {"a": 5.377, "c": 13.763}, "sites": [["Bi", "3a", 0, 0, 0], ["Mg", "3a", 0, 0, 0.4851], ["Mn", "3a", 0, 0, 0.2745], ["Mn", "3a", 0, 0, 0.7784], ["O", "9b", 0.0166, 0.4269, 0.0386], ["O", "9b", 0.0173, 0.6286, 0.5361]]}}, "values": {"formation_energy_eV_per_atom": -1.955, "energy_above_hull_meV_per_atom": 109, "band_gap_eV": 0.0, "states_at_fermi_level_per_eV_per_atom": 0.2, "unenhanced_sommerfeld_coefficient_mJ_per_K2_per_mol_of_atoms": 0.48, "density_g_per_cm3": 6.69, "volume_Å3_per_atom": 10.91, "magnetic_order": "ferromagnetic", "kind_of_order_is_decided_in_this_method": true, "net_moment_μB_per_formula_unit": 7.0, "formation_energy_with_spin_orbit_eV_per_atom": -1.905, "band_gap_with_spin_orbit_eV": 0.0, "states_at_fermi_level_with_spin_orbit_per_eV_per_atom": 0.21, "dimensions_of_bonding": 3, "is_polar": true, "nearest_neighbours_Å": {"Mn–O": 1.92, "Mg–O": 2.15, "Bi–O": 2.31}, "neighbours": {"Bi": "6 O (3 at 2.31 and 3 at 2.42 Å)", "Mg": "6 O (3 at 2.15 and 3 at 2.17 Å)", "Mn1": "6 O (3 at 1.97 and 3 at 1.99 Å) [MnO₆ octahedron, angles 82 to 97°]", "Mn2": "6 O (3 at 1.92 and 3 at 2.00 Å) [MnO₆ octahedron, angles 84 to 95°]", "O1": "2 Mn at 1.92 and 1.99 Å, 1 Mg at 2.17 Å and 1 Bi at 2.31 Å", "O2": "2 Mn at 1.97 and 2.00 Å, 1 Mg at 2.15 Å and 1 Bi at 2.42 Å"}, "shortest_distances_of_other_pairs_Å": {"Mg–Mn": 2.84, "Bi–Mn": 3.04, "Bi–Mg": 3.65, "Mn–Mn": 3.77}, "lowest_mixture_of_other_formulas": [{"formula": "BiMn2O5", "space_group": "Pbam", "share_of_atoms": 0.677, "formation_energy_eV_per_atom": -1.814, "structure_is_from": "the Materials Project"}, {"formula": "Mg6MnO8", "space_group": "Fm-3m", "share_of_atoms": 0.231, "formation_energy_eV_per_atom": -2.85, "structure_is_from": "the Materials Project"}, {"formula": "MgMn2O4", "space_group": "I4_1/amd", "share_of_atoms": 0.054, "formation_energy_eV_per_atom": -2.335, "structure_is_from": "the Materials Project"}, {"formula": "Bi2O3", "space_group": "P2_1/c", "share_of_atoms": 0.038, "formation_energy_eV_per_atom": -1.373, "structure_is_from": "the Materials Project"}], "energy_above_that_mixture_meV_per_atom": 109}, "notes_on_the_results": {"notes": ["Through its 6 O, Bi shares a face with 1 Mn, edges with 3 Mn, and corners with 6 Mg and 3 Mn. Through its 6 O, Mg shares a face with 1 Mn, edges with 3 Mn, and corners with 6 Bi and 3 Mn. Through its 6 O, Mn1 shares a face with 1 Mg, edges with 3 Bi, and corners with 3 Mg and 6 Mn (Mn–O–Mn 144 to 156°). Through its 6 O, Mn2 shares a face with 1 Bi, edges with 3 Mg, and corners with 3 Bi and 6 Mn (Mn–O–Mn 144 to 156°).", "The gap depends on the magnetic order: on the k-points of the final runs in r²SCAN+U, an order with opposed spins at +16.0 meV per Mn has a gap of about 0.9 eV, where the given order has none.", "The Mn ions lie on a symmetry axis and, by a rough count from the net moment, may have their d level partly filled, and no run started from a Jahn–Teller distortion that alternates from ion to ion. So r²SCAN+U could have missed a gap that needs such a distortion, or an order of the orbitals or charges.", "Occupations of the d shells' natural orbitals, out of 1 for each spin, with U = 1.7 eV on Mn: Mn1, majority 0.99 × 3, 0.67 × 2 and minority 0.22 × 2, 0.09, 0.08 × 2; Mn2, majority 0.99 × 3, 0.64 × 2 and minority 0.24 × 2, 0.09 × 3.", "The electrons with a U may settle in several states, and this is the lowest that a search found in this cell.", "Its electrons could fill whole bands, but these overlap the next by at least 1.37 eV.", "The crystal comes out as a metal with its U, which suits insulators: a U favours moments, and an order of charges or orbitals that would open a gap can be missed."]}, "run_times": {"relaxation_and_ground_state": ["The learned potential PET-OMat, first guess at the structure, which DFT may not use (10 atoms): 11 s on 4 vCPUs (AMD EPYC).", "r²SCAN+U single point, 14 runs (10 atoms, spin-polarised): from 8 s (4×4×4 k-mesh, light settings) to 28 s (98 k-points) on 4 vCPUs (AMD EPYC), summing to 4.1 min.", "r²SCAN+U single point, 22 runs (spin-polarised): from 11 s (20 atoms, 196 k-points, light settings) to 2.1 min (40 atoms, 250 k-points) on 16 vCPUs, summing to 11 min.", "r²SCAN+U search for the lowest filling of the orbitals, 3 runs (spin-polarised, light settings): from 9 s to 84 s (both of those: 10 atoms, 3×3×3 k-mesh) on 4 vCPUs (AMD EPYC), summing to 2.1 min.", "r²SCAN+U relaxation, 5 runs (spin-polarised): from 21 s (10 atoms, 7×7×7 k-mesh, 8 steps) to 2.1 min (40 atoms, 108 k-points, 8 steps) on 16 vCPUs (AMD EPYC), summing to 6.5 min.", "r²SCAN+U single point with band energies, 3 runs (10 atoms, 10×10×10 k-mesh, spin-polarised): from 23 s (bands at 38 k-points) to 49 s (bands at 80 k-points) on 16 vCPUs (AMD EPYC), summing to 1.7 min.", "r²SCAN+U single point with density of states (10 atoms, 6×6×6 k-mesh, 12×12×12 k-mesh for the density of states, spin-polarised): 20 s on 16 vCPUs (AMD EPYC).", "r²SCAN+U+SOC single point with density of states (10 atoms, 6×6×6 k-mesh, 12×12×12 k-mesh for the density of states): 58 s on 16 vCPUs (AMD EPYC).", "Together these used 6.0 vCPU-hours."]}}